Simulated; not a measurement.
{"formula": "TiCo3", "space_group": "Pm-3m", "property": "pair of antisites", "of": {"defect": "Co and Ti on each other's sites", "charge": 0}, "method": {"name": "r²SCAN supercell, relaxed in a fixed cell", "program": "dft", "known_error": "It wasn't checked against measurement; in our tests larger cells changed it by up to 0.52 eV, and may change it by more where the two atoms aren't neighbours or leave their sites."}, "notes": ["The remaining notes are on the crystal's structure and ground state.", "r²SCAN puts the magnetic metals Cr, Fe and Co too low in energy beside many of their compounds, so one that has been made can seem unstable, most of all where that element is among its competing phases.", "r²SCAN can give a metal moments that are too large, or that the real one lacks, and can choose the wrong order."], "caution": "The crystal's structure or ground state is in some doubt; see the notes after the results.", "values": {"energy_to_exchange_two_nearby_atoms_eV": null}, "structure": {"cell": {"a": 3.587}, "sites": [["Ti", "1a", 0, 0, 0], ["Co", "3c", 0, 0.5, 0.5]], "relaxed_in": "r²SCAN", "starting_structure": "a measured one from the Crystallography Open Database"}, "ground_state": {"method": "r²SCAN", "program": "dft", "energy_above_hull_meV_per_atom": 44, "magnetic_order": "ferrimagnetic"}, "notes_on_the_results": {"notes": ["Its energy isn't settled. It changes the moments of atoms over 5.1 Å away by up to 0.4 μB, so the supercell has left the crystal's magnetic state. In a supercell of 64 atoms that repeats every 10.1 Å, the calculation gave 1.16 eV for the exchange of Co–Ti (2.54 Å). The cell's net moment changed by +1.48 μB. A lone swap's energy in this crystal may be very different, so nothing here counts as a value. A learned potential (PET-OMat) gave DFT its first guess.", "The remaining notes are on the crystal's structure and ground state.", "Learned potentials relaxed some other structures of this formula and put them higher, and DFT didn't calculate them, so one may still be lower."]}, "run_times": {"this_property": ["The learned potential PET-OMat, relaxations of a supercell with an antisite pair (64 atoms, 1 defect position): 17 s on 16 vCPUs (AMD EPYC).", "r²SCAN relaxation in a fixed cell, 2 runs (64 atoms, 3×3×3 k-mesh, spin-polarised): 5.6 min (5 steps) and 5.9 min (6 steps) on 16 vCPUs.", "r²SCAN single point, 5 runs (64 atoms, spin-polarised): from 2.0 min (3×3×3 k-mesh) to 19 min (6×6×6 k-mesh) on 16 vCPUs (Intel Xeon), summing to 34 min.", "r²SCAN single point, 2 runs (4 atoms, spin-polarised): 7 s (432 k-points) and 15 s (3,456 k-points) on 4 vCPUs (Intel Xeon).", "Together these used 12 vCPU-hours.", "Its runs, timed or not, include those on the perfect crystal."]}}